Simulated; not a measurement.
{"formula": "Zr5Sb3", "space_group": "P6_3/mcm", "property": "Mössbauer parameters", "of": {"nucleus": "121Sb"}, "method": {"name": "r²SCAN", "program": "dft", "known_error": "In our tests its isomer shifts missed 16 measured ones by 0.5 mm/s on average, and its quadrupole couplings missed 83 measured ones of various elements, three of them Sb's, by 10% in the median."}, "notes": ["The parameters are for atoms at rest. Velocities are for the γ ray of 37.13 keV. The coupling is eQVzz, for the ground level's tabulated quadrupole moment Q of −543 mb (Stone, IAEA, INDC(NDS)-0833, 2021).", "The hyperfine field rests on the calculated magnetic order, leaves out its orbital and dipolar parts, and isn't given as a value. At Sb in Pd₂MnSb it was 15% too large (Phys. Rev. C 13, OSTI 7362589).", "The isomer shift is against InSb, from the density at the nucleus by a straight line that is fitted to the measured shifts of 16 sites. In our tests that line put InSb itself at +0.47 mm/s, and not at zero. How well it ranks similar crystals hasn't been tested.", "Spin–orbit coupling is left out, which can move the gradients at and beside Sb. In our tests it moved some heavy elements' by next to nothing, and Bi's in Bi₂Se₃ by over half.", "The gradients are those of the magnetic state, whose order, uneven filling of the orbitals or slight distortion can give a site a gradient or an asymmetry that the structure's symmetry forbids.", "Where the asymmetry is near 1, the signs and Vzz's axis say little.", "The remaining notes are on the crystal's structure and ground state.", "A real form can lie above another if it is made at high pressure or temperature. DFT can also misrank two forms, as r²SCAN puts rutile above anatase, and hcp Co above bcc."], "caution": "The crystal's structure or ground state is in some doubt; see the notes after the results.", "structure": {"cell": {"a": 8.499, "c": 5.773}, "sites": [["Zr", "4d", "1/3", "2/3", 0], ["Zr", "6g", 0.2551, 0, 0.25], ["Sb", "6g", 0.6138, 0, 0.25]], "relaxed_in": "r²SCAN", "starting_structure": "a calculated one from the Materials Project"}, "values": {"sites": {"Sb": {"isomer_shift_mm_per_s": 2.15, "quadrupole_coupling_mm_per_s": -3.54, "Vzz_1e21_V_per_m2": 8.08, "asymmetry": 0.87, "Vzz_axis": "along c", "contact_hyperfine_field_T": null}}}, "ground_state": {"method": "r²SCAN", "program": "dft", "energy_above_hull_meV_per_atom": 21, "magnetic_order": "ferromagnetic", "kind_of_order_is_decided_in_this_method": false}, "notes_on_the_results": {"notes": ["At Sb the calculation gives a contact hyperfine field of −4.5 T, counted as positive along the crystal's net spin moment.", "By Löwdin's projections, Sb's valence shell holds 1.46 s and 3.70 p electrons, of which the p orbital along the axis of Vzz holds 1.20 electrons, and the two across it 1.25 each on average. These counts move charge from anions to cations, so they compare only between sites with like neighbours, and to about 0.03 electron. In our tests an imbalance of under 0.2 electron followed the gradient poorly. In a few test crystals an s electron was worth about −19 mm/s of shift, and a p electron +1.", "The remaining notes are on the crystal's structure and ground state.", "Another structure of this formula, one from the Materials Project in space group Pnma, lies 9 meV per atom below the crystal.", "The magnetic order is undecided, since the lowest states are too close to rank with confidence. DFT often gives a metal weak moments that the real one lacks, so this one's may not be real."]}, "run_times": {"this_property": ["r²SCAN single point with electric field gradients, 2 runs (16 atoms, spin-polarised): 39 s (324 k-points) and 61 s (704 k-points) on 16 vCPUs (AMD EPYC).", "r²SCAN single point (16 atoms, 324 k-points, spin-polarised): 46 s on 16 vCPUs (AMD EPYC).", "Together these used 39 vCPU-minutes."]}}